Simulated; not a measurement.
{"what": "The least recoil energy that knocks Cl off a surface, as in sputtering and in the ion step of plasma atomic layer etching", "surface": "bare Mo(100), then modified (added Cl: 16 in the cell, or 20.2 per nm²)", "kick": "It's given to the Cl atom, along the outward normal.", "series": "Other records change the material, its ending, the modifier, its coverage, the kicked atoms or the angle.", "method": "Born–Oppenheimer molecular dynamics in plane-wave PAW DFT, with r²SCAN in VASP, a cutoff of 400 eV and no dipole correction. It has a shifted 2×2 mesh, Gaussian smearing of 0.2 eV, whose free energy it follows, and the PAW files Cl and Mo.", "search": "The kicked atoms are given one common velocity, and the rest start still, at 0 K. Velocity Verlet moves them on VASP's forces, with no thermostat and a time step that keeps each move under about 0.1 Å. As bonds stretch, the electrons are solved again from spin-polarised starts, and a lower state is taken. A trial near the threshold then goes back to about where that state became the lower. The energy that it still gains is added to the outward motion of the kicked atoms and their ligands. A trial ends once the leading atom has turned back, or has come clear, with whatever it carries, by 2.5 Å more than the covalent radii's sum and at least 4 Å, or by 0.8 Å less once it's over the whole slab and pulled by under 0.2 eV/Å. One that does neither in 1.6 ps or 700 steps, or that nears the slab's next image, counts as not leaving. One that is clear counts as leaving if it has energy to spare. That is its kinetic energy along the normal, less the binding that remains and the numerical drift of the total energy, of which a hot molecule, or one with atoms that weren't kicked, is charged only its rise's share. The binding comes from the slab and the fragment calculated apart, each neutral and as it stands. Kicks are tried until one that takes it off and one that doesn't lie within 6%. That assumes that a stronger kick never does less, which can fail where the atom runs into others or can take them with it. Where that seemed likely, a weaker kick was tried too.", "limits": "This is one site and one direction, and counts only the first flight. What leaves is taken to be neutral, and the electrons stay in their lowest state that was found. Their total spin is free to change, which a real flight may be too quick for, and would then cost more. There are no vibrations, which would spread the threshold, and no spin–orbit coupling, which would lower it for a heavy open-shell atom. It isn't the ion energy at which sputtering begins, since an ion passes on only part of its energy, and that has to be turned outwards.", "check_against_measurements": "Three thresholds in r²SCAN were checked against electron-beam damage. A threshold's largest part is the energy to free an atom, which was checked by 24 elements' cohesive energies, without zero-point or spin–orbit terms. In r²SCAN those are a mean of 0.36 eV (6%) off, and the differences between elements 0.51 eV (25%), of which 94% have the right sign. The three thresholds meet the marks that were set beforehand, but those differences miss theirs, of 20%, so a comparison between elemental solids is rough. Its bonds to other elements weren't checked.", "slab": "Mo₅₆Cl₁₆, over 79 Å². The slab was cut from the bulk crystal, with 7 atomic layers. The lowest 2 are held at the bulk's places. The modified layer is the lowest, in r²SCAN+rVV10 in our DFT code, of those that learned potentials proposed after 24,068 trial structures. A plasma leaves a layer that is less ordered, and often thicker. Its lattice is r²SCAN+rVV10's, from our DFT code. Its free atoms were relaxed in r²SCAN in VASP, to a largest force of 0.04 eV/Å.", "threshold_in_r²SCAN": {"eV": 5.29, "between_eV": [5.198, 5.484], "found": "where the spare energy vanishes, by interpolation", "the_Cl_leaves_just_above_it_as": "Cl", "ratio_to_the_frozen_removal_energy": 1.43}, "the_kicked_atoms": {"about": "In r²SCAN, before the kick. Bonds are judged by distance, up to 1.25 times the covalent radii's sum, but none is counted between a compound's cations, and only one for an H on a non-metal. Bader's charges scatter by about 0.1 e between like atoms.", "kicked_mass_Da": 35.5, "depth_of_the_Cl_under_the_highest_atom_Å": 2.27, "bonds_to_the_rest_Å": {"Cl–Mo": [2.31]}, "in_the_way": "Going straight, a kicked Cl would pass 2.05 Å from Mo 34. They're 2.31 Å apart at rest, and their covalent radii sum to 2.56. So it probably has to squeeze past, and the threshold may not be a measure of its bonds alone.", "Bader_charges_e": {"the_kicked_Cl": -0.51, "mean_of_the_atoms_that_hold_it": {"Mo": 1.21}}, "the_slab's_moment_μB": 1.49}, "frozen_removal_energy": {"about": "The energy to take the kicked atoms far away with every atom frozen, theirs and the slab's, as single points on the r²SCAN structure. The slab and the free atoms are each neutral, and each the lowest that a few starting spins led to. The other methods start from r²SCAN's electronic states, and only rVV10 has long-range dispersion. Nothing relaxes, so it's more than a desorption energy.", "eV": {"r²SCAN": 3.7, "r²SCAN+rVV10": 3.94, "PBEsol": 4.1, "RPBE": 3.23}, "the_methods": "agree that it costs energy", "spread_eV": 0.88, "spread_%_of_r²SCAN's": 23.7, "moments_in_r²SCAN_μB": {"free Cl": 1, "the slab that is left": 0.11}}, "trials_in_r²SCAN": [{"kick_eV": 5.198, "outcome": "Cl comes clear, but would fall back", "after_fs": 207, "steps_calculated": 77, "highest_rise_Å": 6.2, "kinetic_energy_along_the_normal_eV": 0.43, "binding_that_remains_eV": 0.67, "spare_eV": -0.22, "drift_of_the_total_energy_%_of_the_kick": -0.4}, {"kick_eV": 5.484, "outcome": "Cl leaves", "after_fs": 158, "steps_calculated": 67, "highest_rise_Å": 5.7, "kinetic_energy_along_the_normal_eV": 1.03, "binding_that_remains_eV": 0.63, "spare_eV": 0.43, "drift_of_the_total_energy_%_of_the_kick": -0.5}], "the_slowest_flight_that_left": {"about": "In r²SCAN, after the kick of 5.484 eV. The rise, the kinetic energy and the pull are along the normal, for the centre of mass of the kicked atoms with any ligands that hung on them, less any that have broken away. Their moment is that within the PAW spheres, which hold only part of it.", "columns": ["fs", "rise_Å", "kinetic_energy_eV", "the_cell's_potential_energy_eV", "pull_back_eV_per_Å", "moment_μB"], "rows": [[9.64, 0.52, 5.06, 0.38, 1.37, 0.01], [20.11, 1.05, 4.39, 0.62, 1.03, 0.0], [30.98, 1.57, 3.9, 0.92, 0.95, 0.01], [42.61, 2.08, 3.42, 1.5, 0.88, 0.05], [53.04, 2.52, 3.06, 1.87, 0.79, 0.07], [66.41, 3.05, 2.62, 2.29, 0.87, 0.09], [80.87, 3.57, 2.16, 2.7, 0.86, 0.14], [96.6, 4.08, 1.75, 2.95, 0.71, 0.21], [113.69, 4.58, 1.42, 3.11, 0.57, 0.27], [132.02, 5.07, 1.2, 3.41, 0.4, 0.34], [151.3, 5.55, 1.07, 3.59, 0.25, 0.39]], "hardest_pull_eV_per_Å": 1.43, "at_a_rise_of_Å": 0.61, "as_Cl_comes_clear": {"angle_from_the_normal_deg": 29, "kinetic_energy_of_its_sideways_motion_eV": 0.31, "kinetic_energy_of_the_slab_eV": 0.47, "largest_move_of_an_atom_of_the_slab_Å": 0.71}}, "least_energy_of_a_particle_that_could_give_the_kick": {"about": "By the kinematics of one elastic head-on collision, from the r²SCAN threshold. They hold only for one direct hit from behind the atom, as by an electron that has crossed a thin foil, and aren't thresholds for a plasma's ions.", "an_ion_eV": {"He": 14.5, "Ne": 5.73, "Ar": 5.31, "Kr": 6.34, "Xe": 7.91}, "an_electron_keV": 79.4}, "tests_of_the_method": {"The frozen removal energy in r²SCAN on a shifted 4×4 mesh": {"eV": 3.79, "difference_eV": 0.09, "difference_%": 2.4}, "The frozen removal energy in r²SCAN with harder or semicore PAW files at 600 eV": {"eV": 3.76, "difference_eV": 0.06, "difference_%": 1.6}}, "structure": {"about": "In Å, with atoms counted from 0.", "cell": [[8.893, 0.0, 0.0], [0.0, 8.893, 0.0], [0.0, 0.0, 29.1]], "symbols": ["Mo", "Mo", "Mo", "Mo", "Mo", "Mo", "Mo", "Mo", "Mo", "Mo", "Mo", "Mo", "Mo", "Mo", "Mo", "Mo", "Mo", "Mo", "Mo", "Mo", "Mo", "Mo", "Mo", "Mo", "Mo", "Mo", "Mo", "Mo", "Mo", "Mo", "Mo", "Mo", "Mo", "Mo", "Mo", "Mo", "Cl", "Cl", "Cl", "Cl", "Cl", "Cl", "Cl", "Cl", "Mo", "Mo", "Mo", "Mo", "Mo", "Mo", "Mo", "Mo", "Mo", "Mo", "Mo", "Mo", "Mo", "Mo", "Mo", "Mo", "Mo", "Mo", "Mo", "Mo", "Cl", "Cl", "Cl", "Cl", "Cl", "Cl", "Cl", "Cl"], "positions": [[0.0, 2.223, 2.0], [2.223, 4.446, 2.0], [0.0, 6.67, 2.0], [2.223, 0.0, 2.0], [4.446, 2.223, 2.0], [6.67, 4.446, 2.0], [4.446, 6.67, 2.0], [6.67, 0.0, 2.0], [0.0, 0.0, 3.572], [2.223, 2.223, 3.572], [0.0, 4.446, 3.572], [2.223, 6.67, 3.572], [4.446, 0.0, 3.572], [6.67, 2.223, 3.572], [4.446, 4.446, 3.572], [6.67, 6.67, 3.572], [0.004, 6.674, 5.129], [2.226, 0.004, 5.105], [0.003, 2.227, 5.104], [2.228, 4.451, 5.131], [0.006, 4.452, 6.683], [2.231, 6.678, 6.689], [0.006, 0.007, 6.684], [2.227, 2.228, 6.687], [0.013, 2.234, 8.217], [2.232, 4.458, 8.243], [0.008, 6.68, 8.237], [2.234, 0.011, 8.218], [0.03, 0.022, 9.82], [2.263, 2.268, 9.825], [0.001, 4.458, 9.813], [2.212, 6.657, 9.827], [0.026, 6.71, 11.211], [-2.169, 0.293, 15.207], [-1.391, 1.929, 15.966], [2.239, 4.452, 11.219], [1.17, 1.158, 11.715], [-1.123, 3.312, 11.699], [0.85, 2.32, 15.268], [5.342, 0.912, 13.188], [-2.211, 3.81, 14.907], [-0.933, -0.865, 13.244], [-3.668, 1.297, 16.853], [-0.723, -0.153, 17.182], [4.451, 11.12, 5.129], [6.672, 4.45, 5.105], [4.45, 6.674, 5.104], [6.674, 8.897, 5.13], [4.452, 8.899, 6.683], [6.677, 11.124, 6.689], [4.453, 4.453, 6.684], [6.674, 6.674, 6.688], [4.459, 6.68, 8.217], [6.679, 8.904, 8.243], [4.455, 11.127, 8.237], [6.681, 4.457, 8.218], [4.477, 4.468, 9.82], [6.709, 6.714, 9.826], [4.447, 8.904, 9.813], [6.659, 11.103, 9.827], [4.472, 11.156, 11.211], [2.277, 4.739, 15.207], [3.056, 6.375, 15.965], [6.685, 8.898, 11.219], [5.616, 5.604, 11.715], [3.324, 7.758, 11.699], [5.296, 6.766, 15.268], [9.788, 5.358, 13.188], [2.235, 8.256, 14.907], [3.514, 3.581, 13.244], [0.779, 5.743, 16.853], [3.723, 4.294, 17.182]], "held_atoms": [0, 1, 2, 3, 4, 5, 6, 7, 8, 9, 10, 11, 12, 13, 14, 15], "kicked_atoms": [40], "direction_of_the_kick": [0, 0, 1], "moves_of_over_0.2_Å_by_the_end_of_the_trial_at_5.484_eV": {"Mo 33": [0.08, 0.19, 0.21], "Mo 34": [-0.11, -0.15, 0.68], "Cl 38": [-0.54, 0.28, 0.17], "Cl 40": [0.95, 0.13, 5.7], "Cl 42": [-0.18, -0.37, 0.28], "Cl 43": [0.03, -0.45, -0.07], "Cl 66": [0.04, -0.29, -0.05]}}, "run_times": ["r²SCAN relaxation in VASP, 2 runs (72 atoms): 2,139 to 4,602 s each on 32 vCPUs (AMD EPYC).", "single point in VASP (r²SCAN), 8 runs (71 to 72 atoms): 858 to 8,910 s each on 32 vCPUs (AMD EPYC).", "single points of a free atom or molecule in VASP, in several spin states (r²SCAN), 2 runs (1 atoms): 31 to 45 s each on 16 vCPUs (AMD EPYC).", "a leg of a r²SCAN trajectory in VASP, 8 runs (72 atoms): 3,811 to 7,621 s each on 32 vCPUs (AMD EPYC, Intel Xeon).", "single points in VASP (r²SCAN, r²SCAN+rVV10, PBEsol, RPBE), 2 runs (71 to 72 atoms): 1,175 to 1,293 s each on 32 vCPUs (Intel Xeon).", "single points of a free atom or molecule in VASP, in several spin states (r²SCAN, r²SCAN+rVV10, PBEsol, RPBE) (1 atoms): 41 s on 16 vCPUs (AMD EPYC).", "r²SCAN single point in VASP, with Bader's charges by critic2 (72 atoms): 543 s on 32 vCPUs (AMD EPYC)."]}